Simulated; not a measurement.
{"film": "amorphous In–Ga oxide (In:Ga = 2:1)", "defect": "one H in an oxygen vacancy", "method": "Plane-wave PAW DFT in VASP 6.6.1, with the potentials In_d, Ga_d_GW, Zn, O and H, at 450 eV, in a periodic amorphous cell of about 72 metal atoms, made self-consistent at the one k-point (¼, ¼, ¼). Each run begins with a rough one in PBEsol, which in a charged cell gives a BRMIX warning, as it starts from neutral atoms. Every run is a single point at a structure that r²SCAN relaxed in our DFT code, in a cell that a learned potential had quenched. A defect's structure is a minimum from a search about one site. It needn't be the lowest there, nor its charge the stable one. The cell has one defect for about 100 O, and a uniform background cancels any charge. Its O are matched to the perfect film's by the least movement, which also names any vacant site, and a distance from the defect is from the nearest of that site and its H. r²SCAN and LAK are meta-GGAs, and HSE06 is a screened hybrid. A shift is a core electron's binding energy, as XPS sees it, less its element's mean in the perfect cell. An initial-state shift has no hole, and is that of the depth of r²SCAN's 1s level, for the metals too. A shift with the hole comes from the cost in total energy of taking an electron from one atom's O 1s, In 3d, Ga 2p or Zn 2p shell and out of the cell, while the valence electrons relax, without spin, and the atoms and the other core electrons are held. That cost less the 1s level's depth is set against its mean over eight O, or two atoms of that metal, drawn at random from the perfect cell, and the difference is added to the initial-state shift. A defect's cell is aligned with the perfect one on the levels of the half of the atoms that lie furthest from the defect. The atoms described are any hydroxyl's O, the nearest metal to any H on metal and, where electrons are trapped, the nearby metal or pair of metals whose spheres gain most s electrons in r²SCAN. Beside an H, those must also match the metals that hold the electrons in our DFT code. If that leaves no O or no metal, the most changed one is added, which is that within 4 Å whose 1s level the defect moves most, up or down. In, Ga and Zn count as bonded to O within 2.65, 2.35 and 2.5 Å, and to H within 2.45, 2.2 and 2.25, and H to O within 1.3.", "film's_making": "The film is modelled by 8 cubic, periodic and stoichiometric cells of 180 atoms, with no surface and no hydrogen of their own. A learned potential cooled each from a melt, at 10 K/ps from 1,900 to 700 K, at no pressure. r²SCAN relaxed the cells to zero pressure, though a cube keeps a shear stress of about 1 GPa, and aged them: it put a vacancy (neutral, and +2) or a proton at each O, or a hydride beside each metal atom, relaxed, undid that and relaxed again, and kept any form that was over 0.04 eV lower with no O–O or metal–metal bond. A wider search can still find lower ones. A sputtered or ALD film isn't made so, and its structure may differ.", "known_errors": "An initial-state shift can have the wrong sign beside a defect: in our first 450 or so defects, r²SCAN's hole added 0.4 to 1.0 eV at a hydroxyl, and took 0.3 to 1.0 eV from a metal with trapped electrons, 0.2 ± 0.1 from a hydride's metal and 0.1 ± 0.2 from an O beside a vacancy. Beside a charged defect that was alone, with no free carriers, the shifts would be roughly 0.2 eV higher for each positive charge and lower for each negative one, which can be 100% of them, and that isn't added. The few drawn atoms leave the zero of the shifts with a hole unsure by about 0.04 eV, or 8% of a shift of 0.5 eV. In five defects' cells, a cutoff of 600 eV or four k-points moved r²SCAN's shifts by at most 0.01 eV, or 2% of their mean size. Between gases, such shifts were within about 5% of those of PySCF with all electrons, though each metal had only two or three gases. No larger cell was tried, and no second code has repeated a film.", "lab_check": "Against hydroxyls' measured O 1s shifts in eight crystalline hydroxides and oxyhydroxides, r²SCAN's were 14% (0.16 eV) off on average, mostly too small, which passes our bar of 25%. LAK's and HSE06's were 12% off. In amorphous InGaZnO₄, ZnGa₂O₄ and ZnAl₂O₄, seven separations of O 1s from a metal's line, less the same in that metal's own oxide, were 92% (0.23 eV) off in r²SCAN, which misses that bar, though the sources themselves scatter by 0.1 to 0.3 eV. The shifts of metal–metal bonds in GaSe and InSe had the right sign and were 33% too small, but are too few for a test. No shift at a vacancy or a hydride was checked.", "series": "XPS shifts: single H atoms in oxygen vacancies in amorphous In–Ga oxide (In:Ga = 2:1)", "cell": {"name": "cell 6, site 120", "atoms_with_no_defect": "In48 Ga24 O108", "side_Å": 13.28, "film's_density_g/cm³": 6.44}, "charge": "−1", "hydrogen_is": "H on metal", "metals_about_the_vacant_site_in_the_perfect_film": "In2Ga", "atoms_within_4_Å_of_the_defect_or_described_below,_by_their_numbers_in_this_cell,_xyz_in_Å": "the vacant site: 0.25 -0.21 -0.07; H 179: 0.00 0.00 0.00; Ga 71: -1.59 -0.81 -0.24; In 27: 0.00 1.97 -0.06; In 26: 1.02 -1.21 1.82; O 164: -2.03 1.11 -0.76; O 165: -0.86 -2.10 1.23; O 118: 0.18 0.50 2.74; O 97: -1.55 -1.94 -1.72; In 39: 1.91 -2.58 -1.02; O 119: 2.93 -0.40 1.42; O 114: 1.80 2.33 0.98; O 117: -3.11 -0.84 0.80; O 88: 0.57 2.89 -1.74; O 140: -0.68 0.47 -3.38; O 80: -1.02 3.02 1.40; In 23: 3.45 1.31 0.30; In 4: -1.59 1.58 2.83; In 42: -0.25 -1.52 -3.44; O 176: 3.22 1.19 -1.80", "about_this_form": ["In r²SCAN this form's highest filled level lies over the conduction edge or within 0.3 eV of it, so in a larger cell the band may take its electrons.", "Its H is bonded as at charge +1, and metals nearby trap the two further electrons. Except in Ga-rich films with no In, such forms nearly always lie over their site's form at +1 in HSE06, even with the Fermi level at the conduction edge.", "The film doesn't go back once this defect is undone, so its changes include a lasting rearrangement."], "atoms": [{"line": "O 1s of atom 119", "is": "the most changed O within 4 Å", "neighbours_(and_how_many_O_each_metal_has)": "Ga at 1.88 Å (4 O), In at 2.10 Å (5 O), In at 2.12 Å (5 O)", "from_the_defect_Å": 3.07, "in_the_perfect_film": "Ga at 1.93 Å (4 O), In at 2.11 Å (5 O), In at 2.28 Å (6 O), In at 2.44 Å (6 O)", "moved_from_there_Å": 0.33, "initial-state_shift_in_r²SCAN_eV": 0.12, "of_which_the_change_from_the_perfect_film_eV": -0.47, "shift_with_the_hole_eV": {"r²SCAN": 0.0, "LAK": -0.02, "HSE06": -0.01}}, {"line": "Ga 2p of atom 71", "is": "the nearest metal to an H on metal", "neighbours": "O at 1.85, 1.87, 2.03 and 2.08 Å; H at 1.80 Å; nearest metal In at 3.20 Å", "from_the_defect_Å": 1.8, "in_the_perfect_film": "O at 1.87, 1.88, 1.89, 2.08 and 2.13 Å; nearest metal In at 3.16 Å", "moved_from_there_Å": 0.09, "initial-state_shift_in_r²SCAN_eV": 0.71, "of_which_the_change_from_the_perfect_film_eV": 0.58, "shift_with_the_hole_eV": {"r²SCAN": 0.48, "LAK": 0.5, "HSE06": 0.51}}, {"line": "In 3d of atom 39", "is": "a metal with a share of the trapped electrons", "neighbours": "O at 2.12, 2.21 and 2.28 Å; nearest metal In at 3.28 Å", "from_the_defect_Å": 3.05, "in_the_perfect_film": "O at 2.07, 2.15, 2.16, 2.16 and 2.20 Å; nearest metal In at 3.24 Å", "moved_from_there_Å": 1.6, "s_electrons_gained_in_r²SCAN": 0.29, "initial-state_shift_in_r²SCAN_eV": 0.12, "of_which_the_change_from_the_perfect_film_eV": 0.08, "shift_with_the_hole_eV": {"r²SCAN": -0.61, "LAK": -0.6, "HSE06": -0.64}}], "other_atoms_within_4_Å": {"columns": "the atom (and its neighbours), its distance from the defect in Å, its initial-state shift in r²SCAN, and the change in that from the perfect film, in eV", "rows": ["In 27 (4 O and 1 H, was 5 O) 1.97 0.21 0.61", "In 26 (5 O and 1 H, was 6 O) 2.27 0.37 0.17", "O 164 (In3Ga) 2.43 0.23 0.23", "O 165 (In3Ga) 2.55 0.47 0.47", "O 118 (In3) 2.79 0.07 0.16", "O 97 (InGa2) 3.00 0.50 0.07", "O 114 (In3) 3.10 -0.16 0.12", "O 117 (In2Ga) 3.32 0.06 0.14", "O 88 (In3) 3.42 -0.51 0.13", "O 140 (In3) 3.48 -0.31 0.03", "O 80 (In2Ga) 3.49 -0.03 0.07", "In 23 (5 O) 3.55 -0.33 -0.30", "In 4 (5 O) 3.61 -0.28 0.10", "In 42 (5 O) 3.66 -0.03 -0.07", "O 176 (In2Ga) 3.71 0.12 -0.23"]}, "initial-state_shifts_in_r²SCAN_of_the_cell's_107_O": {"mean_change_from_the_perfect_film_of_the_11_within_4_Å_eV": 0.06, "greatest_eV": {"here": 0.77, "at_the_same_sites_in_the_perfect_film": 0.8}, "number_over_+0.8_eV": {"here": 0, "at_the_same_sites_in_the_perfect_film": 0}}, "rough_addition_to_the_shifts_beside_the_defect_if_it_were_alone,_with_no_background_or_free_carriers,_as_a_point_charge_in_the_film's_calculated_static_permittivity_eV": -0.17, "mean_seconds_for_one_hole_on_16_vCPUs,_with_the_last_two_starting_from_r²SCAN's_orbitals": {"the start in PBEsol": 244, "r²SCAN": 363, "LAK": 635, "HSE06": 2366}, "run_times": ["r²SCAN ground state, with core levels and field gradients, in VASP, 2 runs (180 atoms): 545 to 634 s each on 16 vCPUs (Intel Xeon).", "single points with a core hole in r²SCAN, then LAK, then HSE06, in VASP, 3 runs (180 atoms): 2,978 to 4,023 s each on 16 vCPUs (AMD EPYC).", "LAK ground state, with core levels and field gradients, in VASP (180 atoms): 868 s on 16 vCPUs (AMD EPYC).", "HSE06 ground state, with core levels and field gradients, in VASP (180 atoms): 2,652 s on 16 vCPUs (AMD EPYC)."]}